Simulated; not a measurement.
{"formula": "CsCdSbS3", "space_group": "P2_1/m", "property": "orbital make-up of the electronic states", "method": {"name": "r²SCAN+rVV10, with Löwdin's projections of the states", "program": "our DFT code", "known_error": "In our tests on 61 crystals, our DFT code and VASP agreed within 0.05 eV on a centre and 1 point on a share nine times in ten, but another choice of orbitals often changes a share by 10 to 60% of itself, and typically moves a centre by 0.1 eV, or by 0.3 for an early metal's d and 0.7 for a metal's p."}, "notes": ["Our DFT code projects the states on free atoms' orbitals, made orthogonal by Löwdin's method, and our own script averages over energy, so counts and shares are approximate.", "A shell's centre is the mean energy of the middle 80% of its filled states, over all its element's atoms, and its marks are the means around their 10% and 90% points. Its count includes its share of the bonds, so a formally empty shell has one too.", "In our tests against measurement (in arXiv:1505.05245 and arXiv:2007.11150), r²SCAN put the d states of Zn and Cd 1.6 to 3.2 eV too high.", "Energies are from the valence-band top, and states are counted down to −17 eV. A shell may have gaps between its marks, so its centre is a mean and needn't be a level. Weight in a distant band can pull a mark far out, and the centre too.", "The shares of the highest filled and the lowest empty state are means over any states that are degenerate with them. Those within 0.3 eV can differ, since a flatter band nearby can outweigh that state.", "The rest of the states lies in shells that aren't named, such as most elements' outer s, or in no orbital, as between the atoms. Most metals' empty p shells aren't projected on, so their neighbours' counts and shares take in part of that weight.", "The empty d shell of Cs isn't projected on, so the other atoms' shares take in part of that weight.", "These states are calculated without spin–orbit coupling, which would split Cs 5p and Sb 5p.", "The remaining notes are on the crystal's structure and ground state.", "The gap in r²SCAN+rVV10 is typically 20 to 30% too narrow, by our tests."], "values": {"filled_shells": {"Cs 5p": {"electrons_per_atom": 6.0, "centre_eV": -7.85, "lower_mark_eV": -8.2, "upper_mark_eV": -7.4}, "Cd 4d": {"electrons_per_atom": 10.0, "centre_eV": -7.59, "lower_mark_eV": -8.0, "upper_mark_eV": -7.1}, "Sb 5s": {"electrons_per_atom": 1.9, "centre_eV": -7.7, "lower_mark_eV": -13.0, "upper_mark_eV": -0.4}, "Sb 5p": {"electrons_per_atom": 2.3, "centre_eV": null, "lower_mark_eV": null, "upper_mark_eV": -1.7}, "S 3p": {"electrons_per_atom": 4.9, "centre_eV": -1.87, "lower_mark_eV": -4.8, "upper_mark_eV": -0.4}}, "shares_within_0.3_eV_of_the_valence_band_top_percent": {"S 3p": 78, "Sb 5s": 12, "Sb 5p": 5, "Cd 4d": 1, "the rest": 4}, "shares_within_0.3_eV_of_the_conduction_band_bottom_percent": {"Sb 5p": 65, "S 3p": 15, "Sb 5s": 1, "the rest": 20}, "shares_of_the_highest_filled_state_percent": {"S 3p": 77, "Sb 5s": 13, "Sb 5p": 6, "Cd 4d": 1, "the rest": 3}, "shares_of_the_lowest_empty_state_percent": {"Sb 5p": 63, "S 3p": 11, "Sb 5s": 1, "the rest": 25}}, "structure": {"cell": {"a": 9.316, "b": 4.107, "c": 10.184, "beta": 106.28}, "sites": [["Cs", "2e", 0.1873, 0.25, 0.2294], ["Cd", "2e", 0.1023, 0.25, 0.6121], ["Sb", "2e", 0.6539, 0.25, 0.1271], ["S", "2e", 0.1522, 0.25, 0.8717], ["S", "2e", 0.5618, 0.25, 0.8783], ["S", "2e", 0.8115, 0.25, 0.4901]], "relaxed_in": "r²SCAN+rVV10", "starting_structure": "a calculated one from the Alexandria database"}, "ground_state": {"method": "r²SCAN+rVV10", "program": "our DFT code", "energy_above_hull_meV_per_atom": 59, "magnetic_order": "none"}, "notes_on_the_results": {"notes": ["Part of Sb 5p lies far down, among the s bands, which pull its lower mark down to −11.8 eV, and can pull its centre too, which comes out at −4.13 eV, so neither is given as a value.", "The highest energy at which Cs 5p holds most of the states is −7.79 eV, with no empty range between that and the next filled states."]}, "run_times": {"this_property": ["Our DFT code, r²SCAN+rVV10 single point with density of states (12 atoms, 54 k-points, 588-point k-mesh for the density of states): 46 s on 16 vCPUs (Intel Xeon)."]}}